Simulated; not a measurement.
{"property": "capture of carriers at a defect's level", "host": "α-quartz SiO₂", "formula": "SiO2", "space_group": "P3_221", "defect": "C on a site of Si next to Sn on a site of Si", "symbol": "C_Si–Sn_Si", "level": "(-1/-2)", "method": "Every value is calculated by DFT, and not measured, in our plane-wave PAW DFT code. Each is under its method's name: the screened hybrid HSE06; DD-r²SCAN, which is r²SCAN with a share of 1/ε∞ = 0.417 of unscreened exact exchange; the middle-range hybrid HISS; or plain r²SCAN, whose gap is too narrow. The cell has 144 sites, on r²SCAN's lattice, with one mean-value k-point and smooth cutoffs centred on 510 eV (HSE06 and HISS) and 540 eV (DD-r²SCAN and r²SCAN). Each charge's start came from a search of many sites, shapes and spins in r²SCAN and HSE06, on an earlier build. HSE06 relaxed those starts. To find two states that a downhill path joins, one charge's structure is then given the other charge and relaxed. Each method relaxed both states at those spins, and followed each along the line through the minima, with closed shells kept unpolarised. Lower electronic states were searched for at both minima's structures, and not at the other points. The points take a looser SCF tolerance than the default, which moved a test's energy by under 0.2 meV. Where the carrier leaves its orbital on the defect, the difference of the two curves is extended as a straight line. Levels have Kumagai and Oba's correction (Phys. Rev. B 89, 195205), and count from that method's own band edges. The ions beyond the cell are added, as a second vibration that a point charge displaces, to the relaxation energies, Huang–Rhys factors, light, barriers and cross-sections. Cross-sections follow Alkauskas, Yan and Van de Walle (Phys. Rev. B 90, 075202), on each method's anharmonic curves. All take HSE06's electron–phonon coupling with the bands within 26 meV of the edge, uncorrected for the cell's charge, and a point charge's Sommerfeld factor at HSE06's harmonic mean mass. That analysis is by our own code. There is no spin–orbit coupling, dispersion term, vibrational entropy or narrowing of the gap by vibrations.", "lab_check": {"result": "This kind missed most of the marks that were set before it was compared with measurements. Only its levels passed. The figures are HSE06's, mostly for Si, Ge and GaN, and no gate oxide or silicon nitride was checked.", "levels": "Passed in HSE06 and DD-r²SCAN, and missed in the other two. 55 of 57 were found, and missed by 0.13 eV on average (10% of the gap), and by up to 0.67. DD-r²SCAN's missed by 0.13, HISS's by 0.18 and r²SCAN's by 0.28. Differences within a host missed by 0.14 eV, which is 90% of their mean size, though those over 0.2 eV had the right sign in 93% of pairs. The only three in oxides (Ga₂O₃ and ZnO) were all about 0.4 eV too shallow (34 to 71% of their depth). HSE06's gaps of GaN and AlN are 8% too narrow, and the other hybrids' 5 to 16% too wide. Oxides' gaps may be further off.", "relaxation_energies": "Missed. 20 were too large by 0.17 eV on average (53% of the measured mean), as an offset and not a factor, and the other hybrids' were larger still. In GaN about 0.07 eV of that comes from how the measured ones are defined. Changes within a host were good to 28%, and those over 0.1 eV had the right sign in 96% of pairs. Ten phonon energies were 37% too low, largely as they leave out the ions beyond the cell.", "light": "Missed. All 16 energies were too low, by 0.45 eV on average (17%; DD-r²SCAN's missed by 12% and HISS's by 11%) and by up to 1.3 in ZnO, though changes over 0.2 eV within a host all had the right sign. Ten widths in GaN were within 11% on average, but their order was unreliable.", "cross_sections": "Missed badly. 30 of 44 got a value. The 16 that release under three times their relaxation energy were off by a median factor of 10, and by up to 10⁵. The other 14 were off by a median factor of about 6,000, and by up to 10¹⁰ or more, nearly all too low, as were all 7 at attractive centres.", "barriers": "Missed. The cross-sections' own had a value for only 11, which missed by 0.02 eV on average, or as much as their size. Of the 16 classical barriers on the curves, 8 were under 0.1 eV, and the rest were 0.12 to 2.3 eV. So a high barrier or a small cross-section here doesn't show that the real capture is slow."}, "known_error": "A random sample, of 69 levels of 25 defects, was repeated in HSE06 in a cell about twice as large, at one k-point. In gaps over 2 eV the levels moved by 0.3% of the gap on average, the relaxation energies by 1.5% of their mean and the barriers by 5% of theirs. In narrower gaps those were 1.3%, 7% and 27%, the last mostly in a few cases. Cross-sections typically moved under twofold, but at worst by over 10⁵ (in Ge). By the later, fuller set of those repeats, about one in nine distances between the minima, and one in seven Huang–Rhys factors, moved by 10% or more. Searching 26 crossings in all coordinates changed their barriers by about 20% of their mean, and lowered 5 by over 0.1 eV. In a small cell, VASP's HSE06 repeated 172 sums of the two relaxation energies to 0.3% of their mean in the wider gaps, and to 0.5% in the narrower. In one more it ended in another electronic state, and was 55% higher. A barrier that rests on an extended curve is rough. Searching 61 defects again, with three times the random moves, found a lower state at 7 of their 183 stable charges (4%).", "definitions": "Q is the mass-weighted distance along the straight line from the higher charge's minimum (x = 0) to the lower's (x = 1). A charge's relaxation energy is its energy at the other's structure above its own minimum. Its phonon energy is from the cell's curvature along Q about that minimum, and its Huang–Rhys factor counts the phonons in its relaxation. A barrier on the curves is the least classical energy at which the two states meet, with the carrier at its band's edge. Tunnelling or a crossing off the line can make a real activation energy far lower, and a repulsive centre's field adds to it. Marcus's is (released − λ)²/4λ, for the mean relaxation energy λ, where the two are within twofold. A capture is inverted if it releases more than the final charge's relaxation energy. Light's energies are vertical ones, between the level and that band's edge. They're given where they lie in the gap and both charges keep the carrier on the defect, and don't show that it glows. A width is at half height, for a Gaussian. It takes one vibration along the line for all those in the cell, and so is narrower than they would give wherever soft and stiff ones both take part. A cross-section is for direct capture by many phonons alone, into one final structure, and is the coefficient over √(3kT/m), with the density-of-states mass. It leaves out capture through excited or hydrogen-like states, other vibrations, Auger capture and light, so a real one can be far larger. The carrier is taken to be in its band, though many oxides trap holes by themselves. A host's atom between the sites, with an empty site beside it, has sometimes just swung aside by about 1 Å, with its bonds whole. A small v is a vacancy.", "notes_with_values_in_HSE06_unless_they_name_another_method": ["Some of these results are doubtful; see the notes after them."], "band_gap_eV": {"HSE06": 7.82, "DD-r²SCAN": 10.58, "HISS": 8.97, "r²SCAN": 6.61}, "level_above_valence_band_eV": {"HSE06": 5.26, "DD-r²SCAN": 7.09, "HISS": 6.08, "r²SCAN": 4.37}, "distance_between_the_minima_u½Å": {"HSE06": 14.57, "DD-r²SCAN": 15.15, "HISS": 15.01, "r²SCAN": 14.64}, "longest_move_of_an_atom_Å": {"HSE06": 1.85, "DD-r²SCAN": 1.87, "HISS": 1.87, "r²SCAN": 1.86}, "part_of_each_relaxation_energy_from_ions_beyond_the_cell_eV": 0.33, "states": [{"charge": -1, "net_spin_μB": 1, "structure_in_HSE06": "One O lies between the sites, with 1 Si at 1.59 Å and 1 Sn at 2.29 Å. One Sn lies about midway between a 4-fold site of Si and a 2-fold site of O, both empty, with 4 O at 1.98 to 2.29 Å. One O lies between the sites, with 1 C at 1.19 Å, 5 O at 2.22 to 2.74 Å and 1 Si at 2.75 Å. One C lies between the sites, with 3 O at 1.19 to 1.34 Å. A 4-fold site of Si is empty, 1.63 Å from the O, 2.45 Å from the Sn and 1.79 Å from the O. A 2-fold site of O is empty, 1.46 Å from the O, 3.50 Å from the Sn and 1.53 Å from the O. The two empty sites are 1.61 Å apart.", "relaxation_energy_eV": {"HSE06": 1.84, "DD-r²SCAN": 1.97, "HISS": 2.0, "r²SCAN": 1.66}, "phonon_energy_meV": {"HSE06": 33, "DD-r²SCAN": 33, "HISS": 33, "r²SCAN": 33}, "Huang_Rhys_factor": {"HSE06": 48.0, "DD-r²SCAN": 52.0, "HISS": 53.0, "r²SCAN": 43.0}}, {"charge": -2, "net_spin_μB": 0, "structure_in_HSE06": "One Sn lies about midway between a 4-fold site of Si and a 2-fold site of O, both empty, with 3 O at 2.06 to 2.09 Å. One O lies between the sites, with 1 C at 1.20 Å, 6 O at 2.20 to 2.70 Å and 2 Si at 2.30 to 2.83 Å. One C lies between the sites, with 3 O at 1.20 to 1.33 Å. A 4-fold site of Si is empty, 2.51 Å from the Sn, 2.55 Å from the O and 1.47 Å from the C.", "relaxation_energy_eV": {"HSE06": 1.75, "DD-r²SCAN": 1.99, "HISS": 1.93, "r²SCAN": 1.69}, "phonon_energy_meV": {"HSE06": 31, "DD-r²SCAN": 30, "HISS": 31, "r²SCAN": 30}, "Huang_Rhys_factor": {"HSE06": 49.0, "DD-r²SCAN": 58.0, "HISS": 55.0, "r²SCAN": 47.0}}], "electron_capture": {"reaction": "C_Si–Sn_Si(-1) + e⁻ → C_Si–Sn_Si(-2)", "centre": "repulsive", "energy_released_eV": {"HSE06": 2.56, "DD-r²SCAN": 3.49, "HISS": 2.89, "r²SCAN": 2.24}, "Marcus's_barrier_eV": {"HSE06": 0.08, "DD-r²SCAN": 0.29, "HISS": 0.11, "r²SCAN": 0.05}, "emitted_light_eV": {"HSE06": 0.81, "DD-r²SCAN": 1.5, "HISS": 0.96, "r²SCAN": 0.54}, "its_width_at_0_K_eV": {"HSE06": 0.5, "DD-r²SCAN": 0.51, "HISS": 0.51}, "absorbed_light_that_frees_the_carrier_eV": {"HSE06": 4.4, "DD-r²SCAN": 5.46, "HISS": 4.9, "r²SCAN": 3.9}, "doubts_on_the_cross_section": "A point charge overstates the repulsion of so heavy or weakly screened a carrier.", "direct_multiphonon_cross_section_at_300_K_cm²": {"HSE06": 2.4e-23, "DD-r²SCAN": "under 1e-24", "HISS": 6.2e-24, "r²SCAN": 2.5e-22}, "in_HSE06": {"coupling_eV_per_u½Å": 0.0005, "coupling_taken_at": "C_Si–Sn_Si(-2)", "Sommerfeld_factor_at_300_K": 3.5e-05, "coefficient_at_300_K_cm³_per_s": 4.1e-16, "cross_section_cm²": {"150 K": "under 1e-24", "450 K": 1.3e-22}, "its_activation_energy_near_300_K_eV": 0.11}}, "hole_capture": {"reaction": "C_Si–Sn_Si(-2) + h⁺ → C_Si–Sn_Si(-1)", "centre": "attractive", "energy_released_eV": {"HSE06": 5.26, "DD-r²SCAN": 7.09, "HISS": 6.08, "r²SCAN": 4.37}, "barrier_on_the_curves_eV": {"HSE06": "over 2.5", "DD-r²SCAN": "over 2.5", "HISS": "over 2.5", "r²SCAN": "over 2.5"}, "Marcus's_barrier_eV": {"HSE06": 1.67, "DD-r²SCAN": "over 2.5", "HISS": 2.15, "r²SCAN": 1.08}, "emitted_light_eV": {"HSE06": 3.42, "DD-r²SCAN": 5.12, "HISS": 4.08, "r²SCAN": 2.71}, "its_width_at_0_K_eV": {"HSE06": 0.48, "DD-r²SCAN": 0.48, "HISS": 0.48, "r²SCAN": 0.48}, "absorbed_light_that_frees_the_carrier_eV": {"HSE06": 7.01, "DD-r²SCAN": 9.08, "HISS": 8.01, "r²SCAN": 6.06}, "doubts_on_the_cross_section": "An attractive centre often captures much faster through its hydrogen-like states.", "direct_multiphonon_cross_section_at_300_K_cm²": {"HSE06": "under 1e-24", "DD-r²SCAN": "under 1e-24", "HISS": "under 1e-24", "r²SCAN": "under 1e-24"}, "in_HSE06": {"coupling_eV_per_u½Å": 0.015, "coupling_taken_at": "C_Si–Sn_Si(-1)", "Sommerfeld_factor_at_300_K": 130.0}}, "agreement_between_methods": {"the_level_lies": {"in the gap's upper half": "HSE06, DD-r²SCAN, HISS and r²SCAN"}, "the_lower_barrier_on_the_curves_is": {"the electron's": "HSE06, DD-r²SCAN, HISS and r²SCAN"}, "the_electron's_capture_is": {"inverted": "HSE06, DD-r²SCAN, HISS and r²SCAN"}, "the_hole's_capture_is": {"inverted": "HSE06, DD-r²SCAN, HISS and r²SCAN"}, "range_of_λ_among_the_hybrids_as_percent_of_its_mean": 10}, "atoms_in_HSE06": {"orbital_that_takes_the_carrier": "By Löwdin's projections at x = 0.5 and one k-point, which can make like atoms differ, it has 57% on Sn1 (mostly s), 14% on O1 (mostly p), 8% on O6 (mostly p), 6% on O7 (mostly p) and 5% on O8 (mostly p), and 1% on the half of the atoms that is furthest from the defect.", "bonds_and_near_distances_that_change_most_Å_from_-1_to_-2": ["O1–Sn1 2.286 → 3.908", "O6–Sn1 1.983 → 2.086", "O7–Sn1 2.010 → 2.057", "Si1–O1 1.586 → 1.539", "Si1–O5 1.632 → 1.665", "Si2–O9 1.608 → 1.639"], "columns": "atom | place at x = 0, in Å from the defect's middle | move to x = 1, in Å | moments at x = 0 and 1, in μB | Bader charges likewise", "nearest_atoms": ["Sn1 | -2.14 -0.55 1.23 | -0.02 -0.04 0.09 | 0.54 0.00 | 2.10 1.49", "O2 | 1.15 0.56 -1.17 | -0.69 0.03 -1.46 | 0.00 0.00 | -1.26 -1.29", "C1 | 0.02 0.20 -1.25 | -0.25 -0.04 -0.50 | 0.01 0.00 | 2.38 2.41", "O3 | -0.37 -1.03 -1.58 | 0.01 -0.09 0.13 | 0.01 0.00 | -1.42 -1.43", "O4 | -1.03 1.00 -1.02 | -0.09 -0.06 -0.12 | 0.02 0.00 | -1.44 -1.42", "Si1 | 1.65 -0.42 1.68 | 0.48 0.14 -0.38 | 0.02 0.00 | 3.32 3.30", "O5 | 2.90 -0.54 0.63 | 0.84 -0.08 0.37 | 0.00 0.00 | -1.67 -1.68", "O6 | -2.50 0.69 2.74 | -0.20 0.04 0.11 | 0.04 0.00 | -1.52 -1.56", "O7 | -3.19 -2.03 2.08 | -0.28 0.04 -0.01 | 0.07 0.00 | -1.54 -1.58", "O8 | -3.73 0.26 0.21 | 0.03 -0.06 -0.04 | 0.09 0.00 | -1.53 -1.57", "Si2 | 2.24 -0.27 -4.08 | -0.09 -0.03 0.17 | 0.00 0.00 | 3.35 3.36", "O9 | 3.62 -0.78 -4.72 | -0.17 -0.06 -0.03 | 0.00 0.00 | -1.67 -1.67"]}, "curves_in_HSE06": {"columns": "x | Q in u½Å | the cell's energy in eV above its own minimum, of C_Si–Sn_Si(-1) | of C_Si–Sn_Si(-2). Brackets mark a point that the curve leaves out, as one charge's electrons are changing their state there or before it, and a dash one that wasn't obtained.", "points": ["-0.27 | -3.92 | 2.624 | 4.881", "-0.20 | -2.97 | 1.421 | 3.531", "-0.14 | -2.02 | 0.619 | 2.539", "-0.08 | -1.13 | 0.182 | 1.893", "0.00 | 0.00 | 0.000 | 1.418", "0.10 | 1.46 | 0.250 | 1.268", "0.20 | 2.91 | 0.865 | 1.484", "0.30 | 4.37 | 1.618 | 1.859", "0.40 | 5.83 | 2.279 | 2.172", "0.50 | 7.29 | 2.661 | 2.240", "0.60 | 8.74 | 2.682 | 1.980", "0.70 | 10.20 | 2.387 | 1.441", "0.80 | 11.66 | 1.941 | 0.782", "0.90 | 13.11 | 1.572 | 0.228", "1.00 | 14.57 | 1.504 | 0.000", "1.08 | 15.75 | 1.797 | 0.180", "1.15 | 16.70 | 2.312 | 0.614", "1.22 | 17.74 | 3.184 | 1.409", "1.29 | 18.82 | 4.446 | 2.606"]}, "host_crystal": {"primitive_cell_Å": ["4.9192 0.0000 0.0000", "-2.4596 4.2602 0.0000", "0.0000 0.0000 5.4160"], "supercell_matrix": [[-2, 1, 0], [-2, -3, 0], [2, 1, 2]], "nearest_image_Å": 13, "means_over_directions_in_r²SCAN": {"optical_permittivity": 2.4, "static_permittivity": 4.5, "mean_longitudinal_optical_phonon_meV": 124}, "masses_of_one_band_and_valley_in_HSE06": {"electron": {"density_of_states": 0.49, "harmonic_mean": 0.49}, "hole": {"density_of_states": 4.2, "harmonic_mean": 3.0}}}, "notes_on_the_results": {"notes_with_values_in_HSE06_unless_they_name_another_method": ["This C_Si–Sn_Si(-1) lies 0.62 eV above the lowest that was found at that charge, and so is metastable. The level between the two charges' lowest states is at 5.87 eV from the valence band's edge.", "In C_Si–Sn_Si(-2), C has left its site.", "In HSE06, DD-r²SCAN, HISS and r²SCAN a curve has a hump between the minima, so the straight line is a poor path, and its barriers, phonon energies and cross-sections may be far off.", "In r²SCAN the bound on the hole's barrier holds only on this straight line. Two parabolas with the mean relaxation energy would cross at under half that height, so a bent path may be far lower.", "A level that involves a strongly relaxed state can depend on the cell. "]}, "run_times": ["HSE06 relaxation and search for lower electronic states in our DFT code, 4 runs (144 atoms): 18 to 53 s each on one H100.", "HSE06 in our DFT code: both charges' relaxations, the points of both curves, and the searches for lower electronic states (144 atoms): 188 s on one H100.", "HSE06 relaxation of the perfect supercell, and band edges in the primitive cell, in our DFT code (144 atoms): 15 s on one H200.", "HSE06 electron–phonon couplings with the band edges in our DFT code (144 atoms): 102 s on one H100.", "DD-r²SCAN in our DFT code: both charges' relaxations, the points of both curves, and the searches for lower electronic states (144 atoms): 241 s on one H100.", "DD-r²SCAN relaxation of the perfect supercell, and band edges in the primitive cell, in our DFT code (144 atoms): 14 s on one H200.", "HISS in our DFT code: both charges' relaxations, the points of both curves, and the searches for lower electronic states (144 atoms): 418 s on one H100.", "HISS relaxation of the perfect supercell, and band edges in the primitive cell, in our DFT code (144 atoms): 24 s on one H200.", "r²SCAN in our DFT code: both charges' relaxations, the points of both curves, and the searches for lower electronic states (144 atoms): 1,027 s on 32 vCPUs (AMD EPYC 9755).", "r²SCAN relaxation of the perfect supercell, and band edges in the primitive cell, in our DFT code (144 atoms): 10 s on 32 vCPUs (AMD EPYC)."]}